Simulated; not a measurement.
{"formula": "NaNbO3", "space_group": "Pbcm", "property": "relaxed structure and ground state", "method": {"name": "r²SCAN+rVV10", "program": "dft", "in_general": "The crystal is relaxed with density functional theory in a plane-wave PAW code, using r²SCAN+rVV10, with spin. That is r²SCAN, a meta-GGA functional, with the nonlocal rVV10 term for dispersion forces. DFT starts from a learned potential's guess (PET-MAD or PET-OMat) where that lies near the starting structure, and from the starting structure too where the guess goes far. A few collinear magnetic orders are tried wherever a moment survives, and the relaxation keeps the starting symmetry unless such an order lowers it. All this is at 0 K, for perfectly ordered crystals, without zero-point energy, spin–orbit coupling or a Hubbard U."}, "values": {"volume_Å3_per_atom": 11.73, "density_g_per_cm3": 4.64, "formation_energy_eV_per_atom": -2.779, "cohesive_energy_eV_per_atom": 6.07, "band_gap_eV": 2.91, "least_direct_gap_eV": 2.92, "magnetic_order": "none"}, "structure": {"cell": {"a": 5.48, "b": 5.555, "c": 15.412}, "sites": [["Na", "4c", 0.2573, 0.25, 0], ["Na", "4d", 0.2599, 0.2036, 0.25], ["Nb", "8e", 0.244, 0.7252, 0.1253], ["O", "4c", 0.6801, 0.25, 0], ["O", "4d", 0.1776, 0.7757, 0.25], ["O", "8e", 0.0425, 0.0453, 0.1072], ["O", "8e", 0.4572, 0.0357, 0.6437]], "relaxed_in": "r²SCAN+rVV10", "starting_structure": "a measured one from the Crystallography Open Database", "before_relaxation": {"space_group": "Pbcm", "cell": {"a": 5.501, "b": 5.562, "c": 15.537}, "sites": [["Na", "4c", 0.229, 0.25, 0], ["Na", "4d", 0.229, 0.217, 0.25], ["Nb", "8e", 0.2531, 0.7344, 0.1251], ["O", "4c", 0.678, 0.25, 0], ["O", "4d", 0.213, 0.778, 0.25], ["O", "8e", 0.035, 0.022, 0.113], ["O", "8e", 0.477, 0.051, 0.651]]}}, "measured": ["Measured at an unlisted temperature: a = 5.501 Å, b = 5.562 Å and c = 15.537 Å (Mishchuk et al., Inorganic Materials, 2004; COD 9014348). The relaxed volume is 1.3% smaller. In the measured cell, the relaxed fractional coordinates put every atom within 0.20 Å of its measured place."], "notes_on_the_results": {"notes": ["Relaxed NaNbO₃: space group Pbcm, 40 atoms in the primitive cell, 11.73 Å³ per atom, 4.64 g/cm³", "Neighbours: Na1 has 9 O (3 at 2.32 to 2.33 and 6 at 2.74 to 2.85 Å) [3 more O at 3.14 to 3.16 Å]. Na2 has 8 O at 2.42 to 2.65 Å [1 more O at 3.11 Å]. Nb has 6 O at 1.88 to 2.13 Å [NbO₆ octahedron, uneven bonds, angles 84 to 98°]. O1 has 2 Nb at 1.98 Å (156° apart) and 3 Na (1 at 2.32 and 2 at 2.80 Å). O2 has 2 Nb at 1.98 Å (153° apart) and 2 Na at 2.42 and 2.43 Å. O3 has 2 Nb at 1.88 and 2.11 Å (150° apart) and 3 Na (1 at 2.33, 1 at 2.65 and 1 at 2.85 Å). O4 has 2 Nb at 1.88 and 2.13 Å (160° apart) and 3 Na (1 at 2.44, 1 at 2.62 and 1 at 2.74 Å). The shortest Na–Nb distance is 3.27 Å, Na–Na 3.83 Å and Nb–Nb 3.84 Å.", "DFT ends in this structure both from the starting structure and from a learned potential's guess.", "Formation energy: −2.779 eV per atom, from bcc Na (space group Im-3m), bcc Nb (space group Im-3m) and O₂ molecules.", "Magnetism: no moments survive from a start with parallel spins.", "Band gap (r²SCAN+rVV10): 2.91 eV, indirect, from the zone-boundary point k = (0.5, 0.5, 0) to Γ. The least direct gap is 2.92 eV, at Γ. Here k is in the reciprocal axes of the conventional cell."]}, "run_times": {"this_calculation": ["The learned potential PET-MAD, first guess at the structure, which DFT may not use (40 atoms): 10 s on 4 vCPUs (AMD EPYC).", "r²SCAN+rVV10 single point, 3 runs (40 atoms): from 14 s to 33 s (both of those: 18 k-points, spin-polarised) on 16 vCPUs (Intel Xeon), summing to 70 s.", "r²SCAN+rVV10 relaxation, 2 runs (40 atoms): 9 s (18 k-points, 6 steps) and 12 s (12 k-points, 8 steps) on 16 vCPUs (AMD EPYC).", "r²SCAN+rVV10 single point with band energies, 2 runs (40 atoms, 18 k-points): 14 s (bands at 48 k-points) and 17 s (bands at 38 k-points) on 16 vCPUs.", "Together these used 33 vCPU-minutes."]}}